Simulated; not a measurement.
{"formula": "NbNi12Zn3", "space_group": "P4/mmm", "property": "Bader charges", "method": {"name": "r²SCAN, with Bader's analysis of the density", "program": "our DFT code", "known_error": "In our tests on over 100 crystals, our DFT code's and VASP's mean charges of an element differed by 0.01 e in the median, and by about 0.3 e at most, in perchlorates, where our DFT code's match a calculation with all the electrons."}, "notes": ["Sites are numbered by element in the order of the structure's list, and are given only where an element's atoms differ by 0.05 e or more.", "A Bader charge is not an oxidation state: in a salt it's usually smaller, and in an alloy it also counts how the atoms share the space.", "Our own script averages the atoms' charges, and gives any maximum of the density on a bond between two like atoms of a non-metal or metalloid to those atoms.", "Electrons between the atoms, as in an electride, count as an atom's unless the density has a maximum there.", "The remaining notes are on the crystal's structure and ground state.", "r²SCAN can give a metal moments that are too large, or that the real one lacks, and can choose the wrong order."], "caution": "The crystal's structure or ground state is in some doubt; see the notes after the results.", "values": {"mean_charges_e": {"Nb": 1.28, "Ni": -0.19, "Zn": 0.31}, "charges_of_unlike_sites_e": {"Ni1": -0.42, "Ni2": -0.11, "Ni3": -0.1, "Ni4": -0.27, "Ni5": -0.11}, "mean_basin_volumes_Å3": {"Nb": 11.9, "Ni": 11.4, "Zn": 10.5}}, "structure": {"cell": {"a": 3.576, "c": 14.098}, "sites": [["Nb", "1a", 0, 0, 0], ["Ni", "1c", 0.5, 0.5, 0], ["Ni", "1d", 0.5, 0.5, 0.5], ["Ni", "2h", 0.5, 0.5, 0.2532], ["Ni", "4i", 0, 0.5, 0.1292], ["Ni", "4i", 0, 0.5, 0.3766], ["Zn", "1b", 0, 0, 0.5], ["Zn", "2g", 0, 0, 0.2546]], "relaxed_in": "r²SCAN", "starting_structure": "a calculated one from the Alexandria database"}, "ground_state": {"method": "r²SCAN", "program": "our DFT code", "energy_above_hull_meV_per_atom": 14, "magnetic_order": "ferromagnetic", "kind_of_order_is_decided_in_this_method": false}, "notes_on_the_results": {"notes": ["The remaining notes are on the crystal's structure and ground state.", "The magnetic order is undecided, since the lowest states are too close to rank with confidence."]}, "run_times": {"this_property": ["Our DFT code, r²SCAN single point with Bader charges (16 atoms, 1,352 k-points, spin-polarised): 2.6 min on 16 vCPUs (Intel Xeon)."]}}